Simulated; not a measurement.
{"formula": "KLuMo2O8", "space_group": "Pbcn", "property": "band gap", "method": {"name": "HSE06, without phonons or spin–orbit coupling, but for the values that name the coupling", "program": "dft"}, "structure": {"cell": {"a": 5.021, "b": 18.564, "c": 7.834}, "sites": [["K", "4c", 0, 0.2247, 0.25], ["Lu", "4c", 0, 0.9965, 0.25], ["Mo", "8d", 0.0216, 0.4007, 0.5088], ["O", "8d", 0.1038, 0.3144, 0.9855], ["O", "8d", 0.2361, 0.4046, 0.3301], ["O", "8d", 0.2431, 0.4083, 0.6865], ["O", "8d", 0.2467, 0.0337, 0.5034]], "relaxed_in": "r²SCAN", "starting_structure": "a measured one from the Crystallography Open Database"}, "values": {"band_gap_eV": 4.98, "gap_type": "direct", "valence_top_at": "Γ", "conduction_bottom_at": "Γ", "least_direct_gap_eV": 4.98, "band_gap_with_spin_orbit_eV": 4.97}, "ground_state": {"method": "r²SCAN", "program": "dft", "energy_above_hull_meV_per_atom": 0, "band_gap_eV": 3.89, "magnetic_order": "none"}, "notes_on_the_results": {"notes": ["The gap with spin–orbit coupling is HSE06's, less the 0.01 eV that the coupling takes from the gap in r²SCAN on this structure."], "on_the_method": {"known_error": "In our tests on 35 oxides of early transition metals to which it gave over 4 eV, HSE06's gap was always wider than the measured one, mostly an edge of absorption, by 1.0 eV on average."}}, "run_times": {"this_property": ["HSE06 single point with band energies (48 atoms, 8 k-points, bands at 5 k-points): 86 s on 32 vCPUs (Intel Xeon).", "r²SCAN+SOC single point with band energies (48 atoms, 18 k-points, with a search for the band edges over many further k-points): 1.9 min on 16 vCPUs (Intel Xeon).", "Together these used 76 vCPU-minutes.", "Of these, the runs added for a study of the band edges with spin–orbit coupling (methods run: r²SCAN+SOC) used 30 vCPU-minutes.", "A calculation may also rest on runs that weren't added for it."]}}